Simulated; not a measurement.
{"step": "RuO(EtCp)* → RuO* + (EtCp)*", "abbreviations": {"EtCp": "ethylcyclopentadienyl, C7H9"}, "face": "Ru(0001)", "about": "Part of a network of reactions for the thermal atomic layer deposition of Ru on itself. The slab was cut from the crystal at rev-vdW-DF2's lattice (a = 2.711, c = 4.276 Å), and is 6.4 Å thick, with its lowest 50% of atoms held. In rev-vdW-DF2's tests of this slab with Cl, CO and an adatom, a finer k-mesh than the energies' moved an energy of adsorption by up to 0.01 eV (0.5%), a wider cell (where the site was the same) by 0.01 eV (0.6%), and more held layers by 0.07 eV (3.3%), where the percentages are of those energies' mean size.", "method": "Plane-wave PAW DFT in our DFT code. rev-vdW-DF2 made the structures and vibrations, from starts that learned potentials proposed, and r²SCAN+rVV10, optB88-vdW and RPBE are single points on those structures. optB88-vdW is close kin to rev-vdW-DF2, so their agreement shows little, and RPBE has no dispersion, so it binds large fragments too weakly. A star marks what is adsorbed. Each fragment is alone in its cell on a clean face, where a film that grows is crowded and rough. Energies are electronic, with no zero-point energy unless they say so. The slab is Ru64, with its lowest 32 atoms held, in a cell of 1.02 nm² by 25 Å, with a dipole correction. Its k-mesh is 2×2 shifted for structures and 3×3 shifted for energies, which are extrapolated from a Gaussian smearing of 0.2 eV. Each energy had a search for lower electronic states. rev-vdW-DF2's also tested for a magnet, and the other methods have spin only where it found one. Wavenumbers are with the slab held still, so by the reduced mass the stretch of a bond to one of its atoms is too low, by up to about half where that atom is much the lighter. Reactants and products are each at their lowest found, and apart, from runs that aren't among those timed here. Atoms count as bonded within 1.22 times the sum of their covalent radii plus 0.1 Å, and hollows of different stacking aren't told apart.", "search": "The learned potential PET-MAD began 64 scans, and refined the lowest. DFT tried 3 of the lowest paths, and a lower one may exist. Moves between sites and conformers are taken to be faster than the step. One calculator jumped between all these structures, which is the likely cause of any warning on its trajectory's energy.", "known_errors": ["Against 15 barriers of small molecules on Ru, Rh, Ir and NiAl, derived from measurements (three are those of functionals that match molecular beams, one of them RPBE), the mean absolute error was 0.41 eV (46% of the mean size) in rev-vdW-DF2, 0.50 (55%) in r²SCAN+rVV10, 0.35 (39%) in optB88-vdW and 0.16 (18%) in RPBE. On average rev-vdW-DF2 put the 7 from the gas 0.56 eV (77%) too low, the 5 splittings on the surface 0.29 eV (31%) too low and the 3 recombinations 0.28 eV (22%) too high. In rev-vdW-DF2, 29 differences between them of over 0.2 eV (0.87 on average) were 58% off, and 86% had the right sign. So rev-vdW-DF2 missed our pass mark (0.2 eV and 25%, with differences under 50% off and 85% right in sign). RPBE met it. Trends between faces are barely tested. No measured case had a halogen, a precursor or a large ligand, or was on Mo or a silicide.", "In all 26 whole reactions that were checked against tabulated enthalpies (of metal halides, carbonyls and RuO₄), all four methods put the way from the gaseous precursor to the film too far uphill, by a mean 1.6 to 1.9 eV a molecule (47% to 57% of the mean size). Their spread doesn't show this error, and how it's shared among the steps is unknown.", "A random 162 steps were searched again on PET-MAD alone, about three times as hard and from another seed. In rev-vdW-DF2 its top was over 0.1 eV lower (about 14% of a typical barrier) in 24, and that much higher in 11. Only 10 of the lower ones were converged saddles that lead to the products, and those were at most 0.5 eV lower.", "As a test of the program alone, VASP made r²SCAN+rVV10 single points on the same structures for 1099 steps of smaller fragments without spin. Its barriers differed from our DFT code's by a mean 0.004 eV (0.6% of their mean size), and by at most 0.03."], "outcome": "The top is a saddle that was converged on DFT's forces, with a negative curvature along its mode. DFT relaxations from its two sides gave the structures before and after it. Those could stop at 0.05 eV/Å, so either may be a shelf and no true minimum. It's the highest point of a path of several stages, not all of which DFT followed.", "top_above_the_reactants_eV": {"rev-vdW-DF2": 1.12, "r²SCAN+rVV10": 1.14, "optB88-vdW": 1.25, "RPBE": 1.78, "range": "0.66 eV, 50% of their mean size (0.13 eV without RPBE)"}, "reaction_energy_eV": {"rev-vdW-DF2": -0.11, "r²SCAN+rVV10": -0.11, "optB88-vdW": 0.04, "RPBE": 0.27, "range": "0.38 eV, 287% of their mean size (0.15 eV without RPBE)", "signs": "differ"}, "rates": {"about": "By transition-state theory, at kT/h over the highest in free energy of the top and the two sides, with no tunnelling, diffusion or count of equivalent paths. Where two fragments meet, a constant is per site, and is to be multiplied by both coverages. The adsorbate's atoms vibrate harmonically on a rigid slab, with imaginary modes and those under 50 cm⁻¹ raised to that, which understates the entropy of what is loosely bound.", "°C": [200, 300, 400], "forward": {"rev-vdW-DF2_zero_point_change_to_the_top_eV": -0.1, "rev-vdW-DF2_prefactor_over_the_top_at_300_°C_per_s": "1.4e+12", "log10_rate_constant_per_s": {"rev-vdW-DF2": [1.3, 3.2, 4.5], "r²SCAN+rVV10": [1.1, 3.1, 4.4], "optB88-vdW": [-0.2, 2.0, 3.6], "RPBE": [-5.7, -2.6, -0.4], "range": [7.0, 5.8, 4.9], "range_without_RPBE": [1.5, 1.2, 0.9]}}, "backward": {"rev-vdW-DF2_zero_point_change_to_the_top_eV": -0.01, "rev-vdW-DF2_prefactor_over_the_top_at_300_°C_per_s": "1.1e+12", "log10_rate_constant_per_s": {"rev-vdW-DF2": [-1.0, 1.3, 2.9], "r²SCAN+rVV10": [-1.1, 1.2, 2.8], "optB88-vdW": [-0.7, 1.5, 3.1], "RPBE": [-3.9, -1.1, 0.9], "range": [3.2, 2.6, 2.2], "range_without_RPBE": [0.4, 0.3, 0.3]}}}, "in_rev-vdW-DF2": {"apart": {"RuO(EtCp)*": "Ru to 3 Ru; O to 2 Ru", "RuO*": "Ru to 3 Ru", "(EtCp)*": "H to 1 Ru; C to 1 Ru (×4)"}, "along_the_path": {"before": {"eV_against_the_top_on_the_structures_mesh": -0.67, "parting_Ru1–C14_Å": 2.33, "bonded": "Ru to 3 Ru; C to 1 Ru (×5); O to 2 Ru"}, "top": {"eV_against_the_top_on_the_structures_mesh": 0.0, "parting_Ru1–C14_Å": 3.16, "bonded": "Ru to 4 Ru; C to 1 Ru (×5); O to 1 Ru"}, "after": {"eV_against_the_top_on_the_structures_mesh": -0.78, "parting_Ru1–C14_Å": 4.0, "bonded": "Ru to 3 Ru; C to 1 Ru (×5); O to 1 Ru"}}, "at_the_top": {"bonds_to_the_slab_Å": {"Ru1–Ru(s)": [2.31, 2.51, 2.8, 3.1], "C9–Ru(s)": [2.16], "C10–Ru(s)": [2.42], "C12–Ru(s)": [2.15], "C14–Ru(s)": [2.28], "C16–Ru(s)": [2.3], "O18–Ru(s)": [1.98]}, "own_bonds_Å": {"C2–C6": 1.52, "C6–C9": 1.52, "C9–C10": 1.46, "C10–C12": 1.46, "C12–C14": 1.47, "C9–C16": 1.48, "C14–C16": 1.44, "Ru1–O18": 1.85}, "bader_charge_e": -0.83, "bader_charges_e": {"Ru1": 0.36, "C2": 0.02, "C6": 0.06, "C9": -0.1, "C10": -0.16, "C12": -0.13, "C14": -0.12, "C16": -0.14, "O18": -0.81}, "work_function_eV": {"clean": 5.3, "with_it": 4.16}, "d_band_centre_of_the_bonded_atoms_when_clean_eV": -1.46, "largest_move_of_a_slab_atom_Å": 0.26, "wavenumbers_cm-1": "41i 60 85 104 112 117 126 144 184 211 240 270 292 344 377 427 553 580 604 627 726 739 750 767 808 868 874 940 953 969 1016 1021 1043 1120 1157 1219 1236 1270 1299 1316 1346 1357 1384 1413 1428 2779 2810 2895 2924 2965 3012 3045 3057 3071", "structure_Å": "Ru1 0.00 0.00 1.91; C2 -3.95 -5.72 3.23; H3 -4.73 -5.23 3.84; H4 -4.43 -6.03 2.28; H5 -3.65 -6.65 3.74; C6 -2.75 -4.81 2.99; H7 -1.94 -5.38 2.50; H8 -2.34 -4.50 3.97; C9 -3.05 -3.56 2.20; C10 -4.38 -2.99 2.03; H11 -5.30 -3.55 2.28; C12 -4.33 -1.53 2.12; H13 -5.12 -0.97 2.62; C14 -2.91 -1.18 2.27; H15 -2.61 -0.25 2.75; C16 -2.14 -2.40 2.26; H17 -1.15 -2.49 2.71; O18 1.12 -1.47 2.04; Ru(s) 0.99 -1.39 0.07; Ru(s) -0.49 1.18 -0.01; Ru(s) 2.22 1.05 0.02; Ru(s) -1.85 -1.30 0.26; Ru(s) -3.18 -3.67 0.04; Ru(s) -4.53 -1.30 0.00"}}, "run_times": ["a search for a fragment's poses with the learned potential PET-MAD (82 atoms): 222 s on 16 vCPUs (AMD EPYC).", "a search for a step's saddles with the learned potential PET-MAD (82 atoms): 2,930 s on 16 vCPUs (AMD EPYC).", "rev-vdW-DF2 search for a saddle and its ends in our DFT code, with the learned potential PET-MAD choosing the steps (82 atoms): 1,450 s on 16 vCPUs (AMD EPYC).", "rev-vdW-DF2 relaxation of a slab in our DFT code (64 atoms): 29 s on 16 vCPUs (AMD EPYC).", "rev-vdW-DF2 single point on a slab in our DFT code, with a search for lower electronic states, 3 runs (64 to 82 atoms): 18 to 319 s each on 16 vCPUs (AMD EPYC).", "r²SCAN+rVV10 single point on a slab in our DFT code, with a search for lower electronic states, 2 runs (64 to 82 atoms): 115 to 132 s each on 16 vCPUs (AMD EPYC).", "optB88-vdW single point on a slab in our DFT code, with a search for lower electronic states, 2 runs (64 to 82 atoms): 35 to 46 s each on 16 vCPUs (AMD EPYC).", "RPBE single point on a slab in our DFT code, with a search for lower electronic states, 2 runs (64 to 82 atoms): 31 to 43 s each on 16 vCPUs (AMD EPYC).", "rev-vdW-DF2 force constants of an adsorbate by finite differences in our DFT code, 3 runs (82 atoms): 536 to 669 s each on 16 vCPUs (AMD EPYC)."]}